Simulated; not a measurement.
{"formula": "CaMnAgP", "space_group": "P4/nmm", "property": "orbital make-up of the electronic states", "method": {"name": "r²SCAN, with Löwdin's projections of the states", "program": "our DFT code", "known_error": "In our tests on 61 crystals, our DFT code and VASP agreed within 0.05 eV on a centre and 1 point on a share nine times in ten, but another choice of orbitals often changes a share by 10 to 60% of itself, and typically moves a centre by 0.1 eV, or by 0.3 for an early metal's d and 0.7 for a metal's p."}, "notes": ["Our DFT code projects the states on free atoms' orbitals, made orthogonal by Löwdin's method, and our own script averages over energy, so counts and shares are approximate.", "A shell's centre is the mean energy of the middle 80% of its filled states, over all its element's atoms, and its marks are the means around their 10% and 90% points. Its count includes its share of the bonds, so a formally empty shell has one too.", "Energies are from the Fermi level, and states are counted down to −12 eV, or −17 for P 3p. A shell may have gaps between its marks, so its centre is a mean and needn't be a level. Weight in a distant band can pull a mark far out, and the centre too.", "Densities of states are of both spins, and are converged to about 5%, except beside narrow peaks and in dips. Those at the Fermi level are averaged over about 0.1 eV, so beside a steep edge they take in its tail.", "The rest of the states lies in shells that aren't named, such as most elements' outer s, or in no orbital, as between the atoms. Most metals' empty p shells aren't projected on, so their neighbours' counts and shares take in part of that weight.", "The empty d shell of Ca is projected on for the shares, and not for the counts.", "The d shell of Ca is wide enough to take in part of the neighbours' states, so its weight at the Fermi level can be too high.", "The remaining notes are on the crystal's structure and ground state.", "r²SCAN can give a metal moments that are too large, or that the real one lacks, and can choose the wrong order."], "values": {"filled_shells": {"Mn 3d": {"electrons_per_atom": 5.7, "centre_eV": -3.58, "lower_mark_eV": -5.4, "upper_mark_eV": -1.5}, "Ag 4d": {"electrons_per_atom": 9.9, "centre_eV": -5.05, "lower_mark_eV": -6.0, "upper_mark_eV": -4.1}, "P 3p": {"electrons_per_atom": 4.5, "centre_eV": -4.1, "lower_mark_eV": -5.9, "upper_mark_eV": -1.8}}, "states_at_the_fermi_level_per_eV_per_atom": 0.57, "mean_states_per_eV_per_atom_in_ranges_from_the_fermi_level": {"−1.5 to 0 eV": 0.23, "−0.3 to 0 eV": 0.32, "0 to 0.3 eV": 0.76, "0 to 1.5 eV": 0.8}, "shares_at_the_fermi_level_percent": {"Mn 3d": 47, "Ca 3d": 17, "P 3p": 4, "Ag 4d": 1, "the rest": 31}, "states_at_the_fermi_level_per_eV_per_atom_of_its_element": {"Ca 3d": 0.39, "Mn 3d": 1.07, "Ag 4d": 0.032, "P 3p": 0.086}}, "structure": {"origin_choice": 2, "cell": {"a": 3.875, "c": 10.659}, "sites": [["Ca", "2c", 0.25, 0.25, 0.2583], ["Mn", "2a", 0.75, 0.25, 0], ["Ag", "2b", 0.75, 0.25, 0.5], ["P", "2c", 0.25, 0.25, 0.8635]], "relaxed_in": "r²SCAN", "starting_structure": "a calculated one from the Alexandria database"}, "ground_state": {"method": "r²SCAN", "program": "our DFT code", "energy_above_hull_meV_per_atom": 82, "magnetic_order": "antiferromagnetic"}, "notes_on_the_results": {"notes": ["Within 1.5 eV of the Fermi level the density of states, per eV and atom and averaged over about 0.1 eV, is highest (1.00) at +1.30 eV. Within 1.5 eV of the Fermi level it is lowest (0.099) at −0.75 eV."]}, "run_times": {"this_property": ["Our DFT code, r²SCAN single point with density of states, 2 runs (16 atoms, 243 k-points, 1,156-point k-mesh for the density of states, spin-polarised): 44 to 47 s each on 16 vCPUs.", "Of these, the runs added for the analysis of the shells (methods run: r²SCAN) used 13 vCPU-minutes.", "Of these, the runs added for the analysis of the Fermi level (methods run: r²SCAN) used 12 vCPU-minutes.", "A calculation may also rest on runs that weren't added for it."]}}